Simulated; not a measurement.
{"formula": "RbCl", "space_group": "Fm-3m", "property": "the elastic constants, and the bulk, shear and Young's moduli", "method": {"name": "small strains, starting from the crystal as relaxed in r²SCAN+D3", "program": "our DFT code", "run_in": "r²SCAN+D3", "as_run": ["Our DFT code strained the relaxed crystal, in r²SCAN+D3."], "in_general": "The cell is strained slightly along each independent direction, its atoms are relaxed, and the elastic constants are read from the stresses, in the ground state's own method and magnetic order. The moduli are Hill's means for a dense polycrystal at 0 K. They say how a perfect crystal gives at first, and nothing of when it yields or breaks. Our DFT code, VASP or ABINIT gives the forces and stresses, and our own scripts fit the constants to them. Outside our DFT code they also relax the atoms, and they correct VASP's stress for its cutoff."}, "notes": ["Our DFT code strained the relaxed crystal, in r²SCAN+D3."], "caution": "Some of these results are doubtful; see the notes after them.", "values": {"bulk_modulus_in_GPa": 18, "shear_modulus_in_GPa": 9, "Young's_modulus_in_GPa": 22}, "structure": {"cell": {"a": 6.562}, "sites": [["Rb", "4a", 0, 0, 0], ["Cl", "4b", 0.5, 0.5, 0.5]], "relaxed_in": "r²SCAN+D3", "starting_structure": "a measured one from the Crystallography Open Database"}, "notes_on_the_results": {"notes": ["Elastic constants in GPa (atoms relaxed under strains of about 1%): C₁₁ = 44.8, C₁₂ = 4.6, C₄₄ = 4.5.", "A polycrystal, by Hill's mean: bulk modulus 18.0 GPa, shear modulus 8.6 GPa, Young's modulus 22.3 GPa, Poisson's ratio 0.29. The crystal is so anisotropic that the mean is only a rough guide, since Reuss's and Voigt's bounds put the shear modulus between 6.5 and 10.7 GPa."]}, "run_times": {"this_calculation": ["Our DFT code, r²SCAN+D3 relaxation in a fixed cell for the elastic constants, 2 runs (2 atoms, 7×7×7 k-mesh, 1 step): 3 s each on 4 vCPUs (Intel Xeon)."]}}